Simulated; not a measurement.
{"material": "amorphous SiO₂/largely crystalline HfO₂ with an oxide layer of 50% Sr and 50% Y", "family": "dipole layers between amorphous silica and largely crystalline hafnia", "design": {"dopant": "Sr", "codopant": "Y", "share": 50}, "added_cations_1e14_per_cm2": {"Sr": 3.63, "Y": 3.63}, "method": "Learned potentials made this structure. NEP89 quenched the two films, and PET-MAD relaxed them, and then, with every mass set to 25 u, melted the middle of the stack at 5000 K, held it at 3200 K for 4.5 ps, cooled it to 1400 K in 9 ps and then to 100 K, and relaxed it. r²SCAN at 500 eV (PAW, Γ point, dipole correction) then relaxed it for up to 12 steps, towards 0.12 eV/Å. Atoms tagged 0 stayed where the potentials put them, and those tagged 2 moved as one body. The undoped stacks' and crystalline oxides' values were calculated beforehand in the DFT code, with the same PAW files. A threshold shift is the vacuum step of a blank, which is the same stack with a layer of HfO₂, less this stack's.", "check_against_measurements": "This method missed its check: for six elements, differences between mean shifts were 0.32 V off, where 0.25 was allowed and predicting no change gives 0.44. That supports a large change's direction, and not its size. The other quantities are unchecked. Measured with Sr alone, in other stacks: the most negative of five caps of unknown dose (Kirsch et al., Applied Physics Letters, 2008), whose shifts were 0.25 to 0.6 V in size (Sivasubramani et al., VLSI Symposium 2007). Measured with Y alone, in other stacks: −0.14 V for 0.1 nm of its oxide, and −0.22 V for 0.7 nm (Zheng et al., IEEE Transactions on Electron Devices, 2022).", "limits": "There is no silicon channel, gate metal or fixed charge, and the layer was put at the interface by hand. The potentials have no explicit long-range electrostatics. PET-MAD's energies favour large dipoles more than r²SCAN's do, so it probably exaggerates differences between layers. The slab's free faces can set its gap. The melt's height is fixed by an assumed volume for each oxide, which the added thickness mostly repeats.", "note": "This is one small glass. Its step scatters from glass to glass by 0.6 to 1.2 V, depending on the layer, so only the mean of many is a prediction. A state's shares are as the DFT code divides it among the atoms, and another division would give other shares.", "zero_of_the_shifts": "The blank only adds HfO₂ to HfO₂, which should shift nothing, yet its vacuum step lies 0.26 ± 0.05 V from that of the stack with no layer, for an unknown cause. So the zero of these shifts is unsure by about that much, and those from the blank were mostly more negative than the measured ones.", "threshold_shift_of_all_cells_V": {"mean": -0.611, "standard_error": 0.078, "cells": 128, "mean_from_the_stack_with_no_layer": -0.346}, "r2SCAN": {"vacuum_step_hafnia_less_silica_eV": -1.674, "slab_gap_eV": 4.127, "highest_filled_state_shares": {"Si": 0.05, "O": 0.95, "Hf": 0.0, "Sr": 0.0, "Y": 0.01}, "lowest_empty_state_shares": {"Si": 0.0, "O": 0.41, "Hf": 0.59, "Sr": 0.0, "Y": 0.0}, "threshold_shift_V": 0.048, "largest_force_left_eV_per_angstrom": 0.065, "dopants": {"Sr": {"effective_coordination_number": 5.16, "oxygen_bond_angstrom": 2.524, "share_of_its_oxygens_on_Si": 0.43, "share_of_its_oxygens_on_Hf": 0.52}, "Y": {"effective_coordination_number": 4.87, "oxygen_bond_angstrom": 2.223, "share_of_its_oxygens_on_Si": 0.58, "share_of_its_oxygens_on_Hf": 0.42}}, "Si_O_Si_bridges": 43, "oxygens_on_one_Si": 10, "O_O_bonds": 0}, "structure_from_the_learned_potentials": {"cell_angstrom": [10.5, 10.5, 29.0], "elements": "Si Si O O Si O O Si O Si Si Si O O O O Si Si O O O O Si O O O O O Si O Si O O O O O Si O Si O Si O O O O O O O O O Si O Si Si Si Si O Si O O O O O Si Si O O O O O O Si O O O O O O Hf O O O O O Hf O O Hf O Hf O O Hf O O O Hf Hf O Hf Hf O O Hf O O O O Hf Hf O Hf Hf Hf O O O O Hf O O O O O O O Hf O Hf Hf O O Hf O O O O Hf Hf Hf O Hf O O O Sr O O O O Y O Sr Sr Y Y O O O Y Sr O", "tags": "100111101110010111010010101001011010100111000111111010001110000100111010112212212112222221111121121222211212222121211112221111112122212121211122111111111111111111", "positions_angstrom": [[6.776, 3.667, 12.897], [10.06, 7.42, 6.17], [2.42, 7.739, 7.308], [3.724, 8.096, 9.625], [10.27, 0.422, 13.522], [0.653, 3.487, 9.318], [6.448, 5.782, 9.8], [6.4, 3.985, 6.716], [5.882, 0.111, 10.822], [2.236, 1.33, 11.811], [8.497, 2.504, 11.018], [7.18, 6.887, 5.863], [9.618, 8.591, 7.221], [3.772, 1.043, 12.227], [2.889, 2.609, 8.232], [0.603, 9.114, 9.396], [0.69, 3.576, 10.935], [7.857, 5.106, 9.272], [6.654, 5.325, 5.773], [0.45, 5.058, 11.442], [2.307, 5.9, 5.512], [6.117, 7.909, 5.133], [5.228, 5.251, 10.691], [0.992, 3.598, 6.706], [4.199, 4.35, 9.833], [8.722, 7.001, 5.304], [9.666, 7.515, 12.248], [6.251, 1.048, 8.28], [8.091, 9.01, 7.586], [5.78, 4.246, 11.83], [3.432, 8.661, 8.158], [1.877, 0.582, 10.461], [1.287, 0.815, 13.08], [0.709, 1.144, 8.153], [10.04, 2.518, 11.505], [4.889, 4.062, 7.286], [6.587, 4.813, 14.987], [2.571, 5.163, 7.987], [4.986, 8.916, 5.758], [2.031, 7.501, 11.578], [1.41, 10.425, 9.03], [9.58, 1.237, 14.695], [0.806, 8.001, 5.266], [0.138, 6.085, 6.93], [6.625, 2.439, 6.135], [5.633, 10.455, 13.629], [8.121, 1.296, 10.067], [5.656, 6.072, 14.874], [7.743, 4.785, 13.724], [8.175, 3.934, 10.388], [3.537, 7.738, 11.2], [2.778, 10.134, 8.151], [9.212, 8.768, 13.091], [1.266, 2.675, 8.041], [3.678, 4.028, 8.352], [6.469, 0.862, 6.655], [4.492, 6.437, 11.48], [4.959, 10.407, 12.17], [7.612, 2.408, 12.404], [7.447, 4.266, 7.915], [7.717, 10.283, 6.599], [4.834, 8.659, 7.364], [3.55, 8.438, 5.071], [6.925, 0.326, 9.586], [1.484, 5.181, 6.761], [7.299, 7.582, 7.349], [2.029, 2.926, 11.623], [7.683, 9.466, 9.097], [1.882, 0.909, 16.221], [5.354, 0.035, 5.73], [4.32, 8.896, 12.091], [2.321, 7.546, 5.693], [2.582, 9.529, 18.191], [7.117, 1.073, 16.504], [3.675, 4.351, 23.878], [6.121, 7.846, 23.925], [7.876, 0.901, 20.226], [6.44, 6.094, 22.113], [7.557, 0.846, 22.393], [5.05, 0.543, 19.436], [3.72, 6.091, 21.917], [10.455, 9.658, 18.088], [7.909, 6.095, 18.291], [8.974, 9.593, 21.916], [7.558, 4.345, 22.399], [8.928, 7.846, 23.874], [3.674, 0.847, 23.868], [2.309, 7.843, 22.395], [6.116, 0.841, 23.918], [1.611, 2.897, 16.405], [5.028, 7.982, 19.606], [10.286, 4.403, 19.634], [9.152, 9.568, 19.782], [2.51, 6.206, 18.289], [8.922, 0.848, 23.87], [5.288, 5.988, 18.08], [1.354, 7.855, 18.396], [10.222, 6.094, 23.502], [10.285, 7.655, 19.638], [2.309, 4.345, 22.4], [4.974, 9.592, 23.497], [6.439, 2.596, 22.111], [1.194, 9.594, 22.115], [6.538, 4.387, 18.557], [2.461, 2.514, 18.272], [6.12, 4.341, 23.929], [10.466, 9.326, 14.187], [8.968, 2.599, 21.917], [4.971, 6.092, 23.505], [2.306, 0.846, 22.398], [3.719, 2.602, 21.919], [9.144, 5.988, 19.881], [7.56, 7.843, 22.399], [3.826, 2.71, 19.733], [1.19, 6.093, 22.108], [10.406, 0.839, 20.03], [7.752, 4.379, 20.291], [7.818, 7.852, 20.268], [9.403, 2.642, 19.801], [8.926, 4.351, 23.875], [3.722, 9.591, 21.913], [1.189, 2.594, 22.108], [2.577, 0.825, 20.234], [2.531, 7.854, 20.283], [0.088, 3.879, 15.531], [2.669, 4.33, 20.312], [1.284, 0.744, 18.516], [7.655, 9.615, 18.424], [10.221, 9.593, 23.504], [3.829, 6.019, 19.762], [0.871, 7.842, 23.925], [0.865, 0.846, 23.927], [4.971, 2.594, 23.504], [5.099, 4.358, 19.995], [0.869, 4.342, 23.925], [10.404, 2.142, 17.777], [3.678, 7.845, 23.867], [3.809, 9.553, 19.861], [10.22, 2.594, 23.502], [6.606, 7.682, 18.377], [7.969, 2.769, 18.37], [6.739, 1.07, 18.479], [6.445, 9.592, 22.105], [8.968, 6.096, 21.917], [1.108, 7.623, 16.446], [3.522, 6.054, 16.123], [9.044, 6.144, 9.303], [5.923, 3.414, 14.28], [3.207, 3.64, 15.677], [9.265, 10.275, 12.386], [0.196, 7.175, 10.325], [7.19, 4.324, 16.378], [10.189, 5.473, 13.629], [8.59, 9.609, 16.146], [1.904, 9.312, 15.44], [5.72, 8.304, 14.474], [3.673, 8.34, 15.095], [6.417, 8.348, 16.542], [5.362, 2.686, 18.155], [8.834, 2.675, 16.233], [4.82, 1.688, 15.485], [7.96, 8.464, 14.026]]}, "structure_after_r2SCAN": {"cell_angstrom": [10.5, 10.5, 29.0], "elements": "Si Si O O Si O O Si O Si Si Si O O O O Si Si O O O O Si O O O O O Si O Si O O O O O Si O Si O Si O O O O O O O O O Si O Si Si Si Si O Si O O O O O Si Si O O O O O O Si O O O O O O Hf O O O O O Hf O O Hf O Hf O O Hf O O O Hf Hf O Hf Hf O O Hf O O O O Hf Hf O Hf Hf Hf O O O O Hf O O O O O O O Hf O Hf Hf O O Hf O O O O Hf Hf Hf O Hf O O O Sr O O O O Y O Sr Sr Y Y O O O Y Sr O", "tags": "100111101110010111010010101001011010100111000111111010001110000100111010112212212112222221111121121222211212222121211112221111112122212121211122111111111111111111", "positions_angstrom": [[6.797, 3.677, 12.823], [10.06, 7.42, 6.17], [2.42, 7.739, 7.308], [3.711, 8.078, 9.616], [10.331, 0.506, 13.409], [0.647, 3.498, 9.308], [6.444, 5.802, 9.786], [6.4, 3.985, 6.716], [5.965, 0.17, 10.809], [2.298, 1.38, 11.749], [8.526, 2.532, 10.988], [7.18, 6.887, 5.863], [9.618, 8.591, 7.221], [3.835, 1.104, 12.149], [2.889, 2.609, 8.232], [0.614, 9.121, 9.38], [0.714, 3.614, 10.921], [7.854, 5.129, 9.26], [6.654, 5.325, 5.773], [0.497, 5.105, 11.407], [2.307, 5.9, 5.512], [6.117, 7.909, 5.133], [5.221, 5.277, 10.677], [0.992, 3.598, 6.706], [4.182, 4.383, 9.827], [8.722, 7.001, 5.304], [9.704, 7.599, 12.123], [6.251, 1.048, 8.28], [8.091, 9.01, 7.586], [5.761, 4.238, 11.788], [3.432, 8.661, 8.158], [1.898, 0.602, 10.434], [1.372, 0.863, 13.028], [0.709, 1.144, 8.153], [10.059, 2.572, 11.516], [4.889, 4.062, 7.286], [6.612, 4.884, 14.867], [2.571, 5.163, 7.987], [4.986, 8.916, 5.758], [2.058, 7.567, 11.62], [1.415, 10.435, 9.021], [9.648, 1.32, 14.585], [0.806, 8.001, 5.266], [0.138, 6.085, 6.93], [6.625, 2.439, 6.135], [5.677, 10.532, 13.58], [8.194, 1.344, 9.99], [5.689, 6.143, 14.725], [7.775, 4.815, 13.611], [8.184, 3.971, 10.389], [3.562, 7.774, 11.204], [2.778, 10.134, 8.151], [9.263, 8.863, 12.953], [1.266, 2.675, 8.041], [3.678, 4.028, 8.352], [6.469, 0.862, 6.655], [4.506, 6.464, 11.488], [5.014, 10.468, 12.121], [7.608, 2.396, 12.346], [7.447, 4.266, 7.915], [7.717, 10.283, 6.599], [4.834, 8.659, 7.364], [3.55, 8.438, 5.071], [6.986, 0.361, 9.564], [1.484, 5.181, 6.761], [7.299, 7.582, 7.349], [2.07, 2.969, 11.568], [7.71, 9.479, 9.095], [1.979, 1.028, 16.061], [5.354, 0.035, 5.73], [4.381, 8.953, 12.033], [2.321, 7.546, 5.693], [2.651, 9.641, 18.016], [7.185, 1.169, 16.366], [3.778, 4.469, 23.712], [6.223, 7.963, 23.76], [7.963, 1.023, 20.067], [6.543, 6.211, 21.948], [7.66, 0.964, 22.228], [5.132, 0.614, 19.234], [3.822, 6.208, 21.752], [10.535, 9.773, 17.928], [7.991, 6.203, 18.134], [9.077, 9.711, 21.751], [7.66, 4.462, 22.234], [9.031, 7.964, 23.709], [3.777, 0.964, 23.703], [2.412, 7.96, 22.23], [6.218, 0.959, 23.753], [1.655, 3.001, 16.247], [5.105, 8.108, 19.446], [10.371, 4.51, 19.452], [9.241, 9.674, 19.617], [2.604, 6.325, 18.118], [9.025, 0.966, 23.704], [5.366, 6.106, 17.939], [1.439, 7.962, 18.223], [10.325, 6.211, 23.337], [10.362, 7.754, 19.449], [2.412, 4.463, 22.234], [5.076, 9.709, 23.331], [6.542, 2.714, 21.946], [1.297, 9.712, 21.95], [6.613, 4.498, 18.406], [2.521, 2.627, 18.11], [6.222, 4.458, 23.763], [10.502, 9.403, 14.063], [9.07, 2.717, 21.752], [5.074, 6.21, 23.339], [2.408, 0.963, 22.232], [3.821, 2.719, 21.753], [9.231, 6.09, 19.715], [7.663, 7.961, 22.233], [3.888, 2.838, 19.565], [1.292, 6.211, 21.943], [10.494, 0.951, 19.882], [7.85, 4.484, 20.13], [7.906, 7.961, 20.107], [9.479, 2.756, 19.634], [9.029, 4.469, 23.709], [3.824, 9.709, 21.747], [1.291, 2.712, 21.942], [2.668, 0.945, 20.069], [2.604, 7.97, 20.113], [0.122, 3.998, 15.403], [2.752, 4.452, 20.136], [1.356, 0.859, 18.365], [7.743, 9.725, 18.278], [10.324, 9.711, 23.339], [3.921, 6.141, 19.589], [0.973, 7.959, 23.759], [0.968, 0.963, 23.761], [5.074, 2.712, 23.338], [5.183, 4.476, 19.847], [0.972, 4.459, 23.76], [10.463, 2.238, 17.612], [3.781, 7.962, 23.702], [3.874, 9.665, 19.692], [10.322, 2.712, 23.336], [6.689, 7.787, 18.232], [8.04, 2.882, 18.208], [6.821, 1.176, 18.33], [6.548, 9.71, 21.94], [9.071, 6.214, 21.751], [1.183, 7.714, 16.272], [3.528, 6.166, 15.917], [9.047, 6.162, 9.271], [5.957, 3.458, 14.222], [3.249, 3.752, 15.537], [9.336, 10.373, 12.258], [0.251, 7.168, 10.249], [7.243, 4.444, 16.257], [10.24, 5.622, 13.582], [8.655, 9.726, 15.993], [1.975, 9.435, 15.293], [5.788, 8.381, 14.356], [3.756, 8.478, 15.015], [6.529, 8.436, 16.395], [5.428, 2.793, 18.015], [8.878, 2.792, 16.076], [4.828, 1.733, 15.419], [8.007, 8.564, 13.882]]}, "run_times": ["melt and quench of 2 cells with the learned potential PET-MAD, 64 runs (162 atoms): 1,998 to 7,492 s each on 4 vCPUs (AMD EPYC, Intel Xeon).", "r²SCAN relaxation, 128 runs (162 atoms): 122 to 1,138 s each on 16 vCPUs (AMD EPYC, Intel Xeon).", "HSE06 single point, 4 runs (162 atoms): 464 to 1,174 s each on 16 vCPUs (AMD EPYC, Intel Xeon)."]}